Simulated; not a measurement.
{"formula": "C2H6O2N4", "space_group": "P2_1/c", "property": "spin–orbit splittings at the band edges", "method": {"name": "r²SCAN with spin–orbit coupling", "program": "dft", "known_error": "In our tests on 11 semiconductors with no atom heavier than tellurium, r²SCAN's split-off energies were typically 5% under the measured ones (in Carrier and Wei, arXiv:cond-mat/0403409), while its gaps are usually too narrow, and its spin splittings have had only one test against measurement (Sakano et al., arXiv:1205.3005)."}, "notes": ["The bands, and so the gap, were made self-consistent with spin–orbit coupling, with no atom moved.", "The crystal has an inversion, which with time reversal keeps every level twofold, so no band's spins are split.", "Coordinates of k are in the reciprocal axes of the conventional cell.", "The remaining notes are on the crystal's structure and ground state.", "In a crystal of molecules, the gap in r²SCAN+rVV10 was typically 35 to 45% narrower than by G₀W₀ in our tests."], "values": {"r²SCAN_gap_without_the_coupling_eV": 3.1, "r²SCAN_gap_with_the_coupling_eV": 3.1, "valence_top_at": "zone-boundary point k = (0.5, 0, 0)", "conduction_bottom_at": "Γ", "valence_spin_splitting_meV": 0, "valence_spin_splitting_coefficient_α_eV_Å": 0, "conduction_spin_splitting_meV": 0, "conduction_spin_splitting_coefficient_α_eV_Å": 0}, "structure": {"cell": {"a": 3.509, "b": 14.182, "c": 5.042, "beta": 119.46}, "sites": [["C", "4e", 0.0946, 0.0485, 0.0063], ["H", "4e", 0.1569, 0.0648, 0.4301], ["H", "4e", 0.3125, 0.2128, 0.1107], ["H", "4e", 0.3169, 0.6857, 0.0357], ["O", "4e", 0.1328, 0.082, 0.7927], ["N", "4e", 0.2106, 0.0932, 0.2657], ["N", "4e", 0.3549, 0.1868, 0.313]], "relaxed_in": "r²SCAN+rVV10", "starting_structure": "a measured one from the Crystallography Open Database"}, "ground_state": {"method": "r²SCAN+rVV10", "program": "dft", "energy_above_hull_meV_per_atom": 222, "magnetic_order": "none"}, "notes_on_the_results": {"notes": ["Without the coupling, neither edge is a threefold level that lies clear of the other bands, so no split-off energy is given.", "The remaining notes are on the crystal's structure and ground state.", "Its volume ends 7% smaller than in the measured structure from which it began. The calculation leaves out thermal and zero-point expansion."]}, "run_times": {"this_property": ["r²SCAN single point (28 atoms, 40 k-points): 8 s on 4 vCPUs (AMD EPYC).", "r²SCAN single point (28 atoms, 192 k-points): 8 s on 16 vCPUs (AMD EPYC).", "r²SCAN single point with band energies (28 atoms, 40 k-points, bands at 109 k-points): 9 s on 16 vCPUs (AMD EPYC).", "r²SCAN single point with band energies (28 atoms, 40 k-points, bands at 10 k-points): 9 s on 4 vCPUs (AMD EPYC).", "r²SCAN+SOC single point with band energies (28 atoms, 40 k-points, with a search for the band edges over many further k-points): 10 s on 16 vCPUs (AMD EPYC).", "Together these used 8.3 vCPU-minutes."]}}